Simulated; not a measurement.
{"formula": "K2Ge(IO3)6", "space_group": "R-3", "property": "electric field gradients and quadrupole couplings", "method": {"name": "r²SCAN", "program": "dft", "known_error": "In our tests on 74 crystals, 83 quadrupole couplings of various elements lay typically 10% from the measured ones, and within 25% four times in five, though small ones can be far off."}, "notes": ["The gradients are for atoms at rest. Vzz is the tensor's principal value of largest size. A coupling is the size of eQVzz/h, for the isotope's tabulated quadrupole moment Q (Stone, IAEA, INDC(NDS)-0833, 2021). A site's number counts its element's sites in the structure's order.", "Spin–orbit coupling is left out, which can move the gradients at and beside I. In our tests it moved some heavy elements' by next to nothing, and Bi's in Bi₂Se₃ by over half.", "The remaining notes are on the crystal's structure and ground state.", "The gap in r²SCAN is typically 20 to 30% too narrow, by our tests."], "values": {"sites": {"K": {"Vzz_1e21_V_per_m2": 1.6, "asymmetry": 0.0, "isotope": "39K", "quadrupole_coupling_size_MHz": 2.33, "highest_NQR_line_MHz": 1.16}, "Ge": {"Vzz_1e21_V_per_m2": -0.198, "asymmetry": 0.0, "isotope": "73Ge", "quadrupole_coupling_size_MHz": 0.936, "highest_NQR_line_MHz": 0.156}, "I": {"Vzz_1e21_V_per_m2": -57.2, "asymmetry": 0.39, "Vzz_axis": "at 54° to its shortest bond (to O)", "isotope": "127I", "quadrupole_coupling_size_MHz": 952, "highest_NQR_line_MHz": 278}, "O1": {"Vzz_1e21_V_per_m2": 14.2, "asymmetry": 0.1, "isotope": "17O", "quadrupole_coupling_size_MHz": 8.8, "highest_NQR_line_MHz": 2.64}, "O2": {"Vzz_1e21_V_per_m2": 15.6, "asymmetry": 0.21, "isotope": "17O", "quadrupole_coupling_size_MHz": 9.67, "highest_NQR_line_MHz": 2.88}, "O3": {"Vzz_1e21_V_per_m2": 13.7, "asymmetry": 0.49, "isotope": "17O", "quadrupole_coupling_size_MHz": 8.51, "highest_NQR_line_MHz": 2.45}}}, "structure": {"cell": {"a": 11.167, "c": 11.394}, "sites": [["K", "6c", 0, 0, 0.3244], ["Ge", "3a", 0, 0, 0], ["I", "18f", 0.0208, 0.4104, 0.7742], ["O", "18f", 0.0532, 0.5716, 0.3611], ["O", "18f", 0.0641, 0.5362, 0.1205], ["O", "18f", 0.0794, 0.1556, 0.1013]], "relaxed_in": "r²SCAN", "starting_structure": "a measured one from the Crystallography Open Database"}, "ground_state": {"method": "r²SCAN", "program": "dft", "energy_above_hull_meV_per_atom": 0, "magnetic_order": "none"}, "notes_on_the_results": {"notes": ["By Löwdin's projections, I's p orbital along the axis of Vzz holds 1.14 electrons, and the two across it 0.84 each on average. These counts move charge from anions to cations, so they compare only between sites with like neighbours, and to about 0.03 electron. In our tests such counts followed large changes of a gradient, but not always those of about 10%."]}, "run_times": {"this_property": ["r²SCAN single point with electric field gradients (27 atoms, 5×5×5 k-mesh): 17 s on 16 vCPUs (AMD EPYC).", "r²SCAN single point (27 atoms, 5×5×5 k-mesh): 29 s on 16 vCPUs (AMD EPYC).", "Together these used 12 vCPU-minutes."]}}